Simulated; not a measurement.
{"formula": "Cs3LaCl6", "space_group": "C2/c", "property": "band gap", "method": {"name": "HSE06, without phonons or spin–orbit coupling, but for the values that name the coupling", "program": "dft"}, "notes": ["Coordinates of k are in the reciprocal axes of the conventional cell."], "values": {"band_gap_eV": 6.31, "gap_type": "direct", "valence_top_at": "Γ", "conduction_bottom_at": "Γ", "least_direct_gap_eV": 6.31, "band_gap_with_spin_orbit_eV": 6.24}, "structure": {"cell": {"a": 27.244, "b": 8.221, "c": 13.04, "beta": 99.11}, "sites": [["Cs", "8f", 0.0494, 0.2074, 0.9227], ["Cs", "8f", 0.1552, 0.1863, 0.6445], ["Cs", "8f", 0.1597, 0.3208, 0.2966], ["La", "4c", 0.25, 0.25, 0], ["La", "4e", 0, 0.2966, 0.25], ["Cl", "8f", 0.0575, 0.2584, 0.442], ["Cl", "8f", 0.0598, 0.0564, 0.1807], ["Cl", "8f", 0.0593, 0.4486, 0.6992], ["Cl", "8f", 0.1728, 0.0411, 0.9179], ["Cl", "8f", 0.171, 0.4498, 0.0303], ["Cl", "8f", 0.2494, 0.1077, 0.1946]], "relaxed_in": "r²SCAN+rVV10", "starting_structure": "a calculated one from the Materials Project"}, "ground_state": {"method": "r²SCAN+rVV10", "program": "dft", "energy_above_hull_meV_per_atom": 18, "band_gap_eV": 5.17, "magnetic_order": "none"}, "notes_on_the_results": {"notes": ["The valence bands are as high at the zone-boundary point k = (0.5, 0.5, 0), to within 0.01 eV.", "The gap with spin–orbit coupling is HSE06's, less the 0.07 eV that the coupling takes from the gap in r²SCAN on this structure."], "on_the_method": {"known_error": "In our tests on 19 halides to which it gave over 6 eV, HSE06 was 2 eV narrower than the measured gap on average."}}, "run_times": {"this_property": ["HSE06 single point with band energies (40 atoms, 6 k-points, bands at 4 k-points): 53 s on 32 vCPUs (AMD EPYC).", "r²SCAN single point, 2 runs (40 atoms): 7 s (9 k-points) and 20 s (36 k-points) on 16 vCPUs (AMD EPYC).", "r²SCAN single point with band energies, 2 runs (40 atoms, 9 k-points): 34 s (bands at 31 k-points) and 40 s (bands at 46 k-points) on 16 vCPUs (AMD EPYC).", "r²SCAN+SOC single point with band energies (40 atoms, 9 k-points, with a search for the band edges over many further k-points): 60 s on 16 vCPUs (AMD EPYC).", "Together these used 71 vCPU-minutes.", "Of these, the runs added for a study of the band edges with spin–orbit coupling (methods run: r²SCAN, r²SCAN+SOC) used 43 vCPU-minutes.", "A calculation may also rest on runs that weren't added for it."]}}